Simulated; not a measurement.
{"material": "amorphous Zr₆₀Ta₄₀ oxide", "nominal_atomic_percent": {"O": 68.75, "Ta": 12.5, "Zr": 18.75}, "how_its_cells_were_made": "The learned potential PET-MAD-S 1.6 cooled 6 melts of about 96 atoms (starting temperature 3700 to 4500 K) at 81 to 99 K/ps, with its pressure corrected to DFT's, to 45% of their starting temperature, and then to 300 K in a few ps. VASP, in r²SCAN+rVV10 without spin, then relaxed each glass's atoms and volume at 0 K. Springs kept the hot anions from pairing. So fast a quench leaves more disorder than a real glass has, and the composition may really crystallise or unmix.", "cell": "Number 6 of 6. One cell's values scatter about the glass's.", "atoms_in_the_cell": {"O": 66, "Ta": 12, "Zr": 18}, "structure": {"method": "A learned potential's quench, last relaxed in r²SCAN+rVV10 by our DFT code.", "cubic_cell_side_angstrom": 10.836, "positions_angstrom": {"O": [[4.21, 7.69, 9.44], [0.6, 9.69, 0.6], [8.02, 8.03, 3.16], [9.24, 2.46, 8.67], [0.93, 0.22, 6.39], [8.49, 0.5, 6.83], [8.83, 1.41, 2.72], [10.49, 3.21, 3.86], [3.71, 1.5, 9.63], [10.36, 10.46, 9.22], [2.76, 2.65, 1.09], [4.63, 4.28, 8.45], [6.84, 8.79, 10.28], [4.2, 5.51, 0.24], [4.78, 0.44, 2.35], [1.19, 1.98, 9.15], [10.72, 2.69, 6.57], [3.36, 6.15, 5.63], [3.04, 7.78, 0.85], [9.38, 6.28, 8.35], [4.58, 8.67, 6.81], [2.37, 10.03, 8.61], [4.73, 4.96, 3.27], [8.0, 5.98, 0.97], [8.1, 4.45, 6.6], [0.41, 0.71, 3.74], [2.78, 0.39, 4.83], [4.35, 2.46, 4.01], [6.49, 2.41, 7.96], [0.47, 7.95, 7.43], [8.57, 6.93, 5.67], [2.36, 8.61, 5.69], [10.49, 4.42, 9.75], [5.74, 4.36, 5.91], [8.64, 9.92, 1.09], [8.51, 3.17, 0.76], [2.8, 2.95, 6.49], [5.47, 7.67, 1.71], [10.44, 6.77, 2.12], [6.53, 0.86, 5.01], [4.79, 9.5, 4.17], [10.62, 4.27, 1.54], [1.98, 3.92, 4.27], [5.79, 2.32, 0.3], [0.29, 1.41, 0.73], [9.28, 5.49, 3.84], [7.83, 0.55, 9.82], [6.36, 6.51, 7.8], [7.42, 3.75, 3.53], [7.58, 4.43, 9.23], [0.71, 6.83, 4.53], [8.33, 8.85, 8.15], [10.54, 9.09, 3.01], [2.16, 5.7, 2.17], [3.62, 7.5, 3.38], [2.49, 6.37, 8.11], [6.11, 10.28, 8.08], [2.16, 9.38, 2.84], [4.59, 0.72, 6.46], [10.04, 8.84, 5.41], [6.03, 6.87, 4.87], [3.28, 10.56, 0.53], [0.43, 5.27, 6.66], [9.28, 7.9, 10.62], [2.29, 4.4, 9.8], [1.03, 6.77, 10.61]], "Ta": [[8.94, 3.24, 2.61], [4.16, 1.52, 0.7], [6.62, 0.82, 6.97], [8.67, 9.74, 9.99], [9.6, 7.53, 3.97], [4.47, 7.76, 5.11], [1.6, 6.7, 6.5], [2.87, 6.43, 10.01], [9.44, 7.73, 7.18], [4.75, 0.71, 4.38], [6.35, 4.63, 7.8], [4.03, 6.12, 2.04]], "Zr": [[7.4, 5.26, 4.87], [1.58, 0.1, 10.14], [4.02, 9.26, 2.11], [1.1, 8.04, 1.55], [9.77, 4.25, 7.8], [3.9, 4.12, 5.02], [0.57, 5.07, 3.35], [1.12, 2.18, 5.07], [3.05, 10.25, 6.81], [5.82, 8.31, 8.55], [10.2, 0.12, 2.0], [7.52, 2.53, 10.04], [9.78, 5.98, 0.04], [0.89, 3.26, 0.09], [0.99, 9.78, 4.56], [10.2, 1.0, 7.67], [7.46, 7.83, 1.22], [3.05, 3.03, 8.5]]}}, "density": {"method": "The volume that VASP's r²SCAN+rVV10 gave after the learned potential's quench.", "known_error": "It was 4% from the measured density (root mean square) in 45 oxide glasses and dense films.", "g_per_cm3": 6.36}, "thermal_conductivity": {"method": "Calculated by the harmonic theory of Allen and Feldman, in r²SCAN+rVV10 without spin, by our plane-wave PAW DFT code. That relaxed the cell's atoms again at its volume, to 0.003 eV/Å, and found its force constants by perturbation theory, at 500 eV and Γ. They were interpolated to 4×4×4 wavevectors, with the long-ranged forces of the Born charges. A mode's diffusivity sums its couplings to the others by the heat flux, and we gave that sum's delta function a Gaussian's standard deviation of 1.2 meV, which is four spacings of the lower half of the modes. The modes have Bose–Einstein statistics, and the structure is frozen at every temperature. Anharmonicity, the long free paths of sound waves, any electrons' heat and a film's interfaces are left out.", "known_error": "It usually reads low, and it failed its check on films. For about 55 bulk oxide glasses at room temperature, it gave a median 0.8 of the measured value, and 0.65 to 1.1 for eight in ten. About a quarter of those were measured as diffusivities, which we multiplied by our own heat capacities. For 19 oxide and nitride films the median was 0.8 too, but that range was 0.5 to 1.6, and it predicted the changes between one laboratory's films no better than assuming none. In–Zn and In–Ga–Zn oxides read 0.45 to 0.75, and no oxide of Hf or Zr could be checked. Other temperatures are nearly unchecked, and the cold values can be much lower still, as Si₃N₄'s was at 100 K.", "at_300_k_w_per_m_k": 0.823, "along_x_y_and_z_at_300_k_w_per_m_k": [0.777, 0.837, 0.854], "by_temperature_w_per_m_k": {"100 K": 0.404, "150 K": 0.563, "200 K": 0.679, "250 K": 0.762, "300 K": 0.823, "400 K": 0.9, "500 K": 0.943, "600 K": 0.97}}, "dielectric_response": {"method": "Perturbation theory in r²SCAN+rVV10 by our DFT code, on a shifted 2×2×2 mesh, with the ions' part from the harmonic modes at Γ. One soft mode can dominate that part in a cell.", "known_error": "These weren't themselves checked against measurements. In 356 oxide cells both constants were a median 2% above those of a method in VASP, whose static constant erred by about 25% against measured oxides. That one was 1.6 to 1.8 times too high for five of nine films with much La or Zr, and only 0.4 to 0.6 of the four highest measured constants, those of Nb₂O₅, SrTa₂O₆, LaLuO₃ and a bismuth borate.", "electronic_dielectric_constant": 4.44, "static_dielectric_constant": 21.6, "mean_born_charges_e": {"O": -2.53, "Ta": 5.92, "Zr": 5.32}}, "run_times": ["r²SCAN+rVV10 relaxation, perturbation theory with a field and Allen–Feldman sums in our DFT code (96 atoms): 478 s on 16 vCPUs (AMD EPYC)."]}